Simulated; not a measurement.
{"guest": "Cl", "face": "NiAl(110)", "about": "Cl on the face and between the atoms under it. That bears on whether it gathers at the face of a growing film of NiAl, or is buried in it. The face was cut from the crystal with a = 2.88 Å, with Al and Ni outermost.", "coverage": "1 Cl atom in the cell, or 1.4 on each nm²", "method": "Plane-wave PAW DFT in VASP 6.6.1, with its usual datasets at 450 eV. rev-vdW-DF2 made the structures, from the proposals of the learned potential PET-MAD. RPBE, BEEF-vdW and r²SCAN+rVV10 are single points on those, with all lengths scaled to each one's own lattice. The face is an ideal one, in a small cell with no other defect, and energies are electronic unless they say otherwise. The slab is Al36Ni36, 10.3 Å thick with its lowest 24 atoms held, in a cell of 0.70 nm² by 23.7 Å. Its k-mesh is 3×3 for structures and 4×4 shifted for energies, which are extrapolated from a Gaussian smearing of 0.2 eV, and have a dipole correction. The slab's runs have no spin, and each state was tested for a magnet from one start in rev-vdW-DF2. Against rev-vdW-DF2's, lengths are +1.3% in RPBE, +0.7% in BEEF-vdW, -0.7% in r²SCAN+rVV10. A depth is measured from the surface that a ball of radius 4 Å traces as it rolls over the film's nuclei. An atom is on the face where that is negative, shallow down to 2.15 Å, and deep from there to 4.3 Å.", "search": "PET-MAD relaxed 114 starts of the atom, on the face and under it, and found 9 minima that leave the other atoms on their sites. DFT relaxed the lowest few of each zone, and also started in up to three shallow holes where PET-MAD has no minimum. A zone's state is the lowest that ended there. Any structure in which whole planes of the film had slid was set aside, even if lower, since these values are for the unfaulted film. PET-MAD then tried 19 bands between near minima, and 48 pushes of the atom. A top is the highest saddle that DFT converged on the lowest route that was found between two states, and was followed down on both sides. A route may begin at any site on the face whose depth is less than −0.8 Å, since moves along the face are taken to be easier. A lower state or route may exist, and a hop this near the face needn't have the bulk's barrier. Last, as a test, each buried state with a film atom over 0.6 Å off its clean site was shaken at random, by about 0.08 Å an atom, and relaxed again. One such shake can miss an unstable state.", "known_errors": ["Our check against measurements, mostly quoted ones, had only lone atoms in pure metals, with no halogen and only two on a lattice site. It added the interstitials' zero-point energies. For the deepest H's energy against the enthalpy of solution in the bulk, in 14 cases (H), rev-vdW-DF2 was off by a mean 0.11 eV (24% of their mean size), and by 21% in the changes between them, which met our mark. The first figure is 42% in RPBE, 52% in BEEF-vdW and 23% in r²SCAN+rVV10. For the face's state against the deepest, beside the enthalpy of segregation, in 15 cases (C, S, Si and H), rev-vdW-DF2 was off by a mean 0.29 eV (23% of their mean size), and by 56% in the changes between them, which missed our mark. The first figure is 25% in RPBE, 25% in BEEF-vdW and 30% in r²SCAN+rVV10. Those on a lattice site were off by 0.70 eV (50%) and 0.75 eV (79%), against measurements that we had marked beforehand as weak.", "For the barriers against measured ones, most of which are of diffusion in the bulk and were set beside the inner hop's, in 15 cases (C, H, N and O), rev-vdW-DF2 was off by a mean 0.24 eV (18% of their mean size), and by 34% in the changes between them, which missed our mark. The first figure is 17% in RPBE, 19% in BEEF-vdW and 19% in r²SCAN+rVV10.", "In random samples, the differences between a case's states and tops moved by a mean 0.01 eV (1% of their mean size) and at most 0.10 eV, in 174 cases, with two more k-points each way in rev-vdW-DF2. Lone atoms' formation energies then moved by a mean 0.01 eV (1% of their mean size) and at most 0.14 eV, in 171 cases. The Bader charges' grid wasn't tested.", "Our DFT code, a second code with its own datasets, differed on the energies between states and tops by a mean 0.02 eV (1% of their mean size) and at most 0.14 eV, in 122 cases, and in r²SCAN+rVV10 by a mean 0.02 eV (1% of their mean size) and at most 0.15 eV, in 122 cases. It didn't repeat the formation energies.", "On lattice sites, a larger slab moved those differences in rev-vdW-DF2 by a mean 0.11 eV (13% of their mean size) and at most 0.53 eV, in 18 cases, and the formation energies by a mean 0.09 eV (5% of their mean size) and at most 0.59 eV, in 20 cases.", "Between the atoms, a larger slab moved those differences in rev-vdW-DF2 by a mean 0.08 eV (4% of their mean size) and at most 0.37 eV, in 9 cases, and the formation energies by a mean 0.05 eV (4% of their mean size) and at most 0.20 eV, in 9 cases.", "With three times the starts, on the same potential, 1 of 119 states and 1 of 15 tops were new or over 0.05 eV lower."], "states": {"on the face": {"formation_energy_eV": {"from": "HCl less ½ H2, in the gas", "rev-vdW-DF2": -1.08, "RPBE": -0.65, "BEEF-vdW": -0.93, "r²SCAN+rVV10": -1.14, "range": "0.49 eV, 52% of their mean size", "signs": "agree"}, "in_rev-vdW-DF2": {"depth_Å": -2.14, "height_over_the_clean_face's_outermost_atoms_Å": 1.74, "nearest_neighbours_Å": {"Al": [2.32], "Ni": [2.48, 2.5]}, "bader_charge_e": -0.69, "largest_move_of_a_film_atom_Å": 0.13, "strain_energy_of_the_film_without_its_guests_on_the_structures_mesh_eV": 0.14, "wavenumbers_cm-1": "81 100 217", "it_and_its_neighbours_Å": "Cl 0.00 0.00 1.74; Al -1.45 -0.51 0.00; Ni 1.12 -1.14 -0.16; Ni 0.13 1.61 -0.17"}}, "shallow": "No minimum was found that leaves the other atoms on their sites. DFT's starts there ended 2 on the face and 1 deep. The lowest structure at that depth, with one of the film's atoms moved by over 1.5 Å, lies +5.54 eV from the state on the face, in rev-vdW-DF2 on the structures' mesh.", "deep": {"formation_energy_eV": {"from": "HCl less ½ H2, in the gas", "rev-vdW-DF2": 5.49, "RPBE": 5.98, "BEEF-vdW": 5.83, "r²SCAN+rVV10": 6.27, "range": "0.78 eV, 13% of their mean size", "signs": "agree"}, "energy_over_that_on_the_face_eV": {"rev-vdW-DF2": 6.57, "RPBE": 6.62, "BEEF-vdW": 6.76, "r²SCAN+rVV10": 7.41, "range": "0.84 eV, 12% of their mean size", "signs": "agree"}, "in_rev-vdW-DF2": {"depth_Å": 2.75, "height_over_the_clean_face's_outermost_atoms_Å": -2.58, "nearest_neighbours_Å": {"Ni": [2.06, 2.26, 2.27], "Al": [2.19, 2.19]}, "bader_charge_e": -1.03, "largest_move_of_a_film_atom_Å": 0.82, "strain_energy_of_the_film_without_its_guests_on_the_structures_mesh_eV": 3.7, "wavenumbers_cm-1": "198 322 384", "it_and_its_neighbours_Å": "Cl 0.00 0.00 -2.58; Ni 0.01 0.00 -4.65; Al 0.63 -1.74 -1.41; Al -0.61 1.75 -1.41; Ni -2.01 -0.70 -1.84; Ni 2.02 0.70 -1.83"}}}, "barriers": {"rates": "By transition-state theory for one atom, at kT/h over the highest in free energy of the top and the two states, with no tunnelling or count of equivalent paths. Only that atom vibrates, harmonically and as in rev-vdW-DF2, with modes under 50 cm⁻¹ raised to that. At a top it has the two modes across its own motion.", "°C": [200, 300, 400], "from the face to the deep state": {"route": "PET-MAD's route has 4 saddles, of which DFT tried the highest 1. DFT tried the tops of 3 routes.", "inward": {"barrier_eV": {"rev-vdW-DF2": 6.66, "RPBE": 6.71, "BEEF-vdW": 6.8, "r²SCAN+rVV10": 7.55, "range": "0.89 eV, 13% of their mean size"}, "rev-vdW-DF2_zero_point_change_to_the_top_eV": 0.01, "rev-vdW-DF2_prefactor_at_300_°C_per_s": "1.0e+12", "log10_rate_constant_per_s": {"rev-vdW-DF2": [-59.0, -46.6, -37.9], "RPBE": [-59.5, -47.1, -38.3], "BEEF-vdW": [-60.5, -47.8, -39.0], "r²SCAN+rVV10": [-68.4, -54.4, -44.5], "range": [9.4, 7.8, 6.6]}}, "outward": {"no_single_barrier_or_rate": "On PET-MAD the route passes a minimum 4.0 eV under this state, at a depth of -2.1 Å, from which it has to climb 1.2 eV. If it is that deep, it would hold the atom, and the top's height wouldn't give the time that this way takes.", "top_over_this_state_eV": {"rev-vdW-DF2": 0.1, "RPBE": 0.09, "BEEF-vdW": 0.04, "r²SCAN+rVV10": 0.14, "range": "0.10 eV, of values near zero"}}, "top_in_rev-vdW-DF2": {"depth_Å": 2.55, "height_over_the_clean_face's_outermost_atoms_Å": -2.42, "nearest_neighbours_Å": {"Ni": [2.16, 2.27, 2.27], "Al": [2.26, 2.33]}, "bader_charge_e": -0.94, "largest_move_of_a_film_atom_Å": 1.5, "strain_energy_of_the_film_without_its_guests_on_the_structures_mesh_eV": 4.16, "wavenumbers_cm-1": "204 278", "it_and_its_neighbours_Å": "Cl 0.00 0.00 -2.42; Ni 0.15 -0.45 -4.53; Al 0.72 -2.05 -1.80; Ni 2.19 0.25 -1.87; Ni -1.87 -1.20 -1.91; Al -0.57 1.59 -0.81"}, "minima_on_its_two_sides_in_rev-vdW-DF2": {"outer": {"is": "with one of the film's atoms moved by over 1.5 Å", "depth_Å": 2.01, "eV_against_the_top_on_the_structures_mesh": -1.17}, "inner": {"is": "deep", "depth_Å": 2.75, "eV_against_the_top_on_the_structures_mesh": -0.09}}}}, "run_times": ["rev-vdW-DF2 single points on a crystal at several volumes in VASP (2 atoms): 381 s on 16 vCPUs (AMD EPYC).", "RPBE single points on a crystal at several volumes in VASP (2 atoms): 28 s on 16 vCPUs (AMD EPYC).", "BEEF-vdW single points on a crystal at several volumes in VASP (2 atoms): 385 s on 16 vCPUs (AMD EPYC).", "r²SCAN+rVV10 single points on a crystal at several volumes in VASP (2 atoms): 86 s on 16 vCPUs (AMD EPYC).", "a search with the learned potential PET-MAD, 5 runs (72 to 73 atoms): 25 to 4,618 s each on 16 vCPUs (AMD EPYC, Intel Xeon).", "rev-vdW-DF2 relaxation of a slab in VASP, with the learned potential PET-MAD choosing the steps, 13 runs (72 to 73 atoms): 398 to 3,797 s each on 16 vCPUs (AMD EPYC, Intel Xeon).", "rev-vdW-DF2 single point on a slab in VASP, with Bader's charges by critic2, 5 runs (72 to 73 atoms): 453 to 1,125 s each on 16 vCPUs (AMD EPYC, Intel Xeon).", "RPBE, BEEF-vdW and r²SCAN+rVV10 single points on a slab in VASP, 4 runs (72 to 73 atoms): 2,386 to 3,226 s each on 16 vCPUs (AMD EPYC).", "rev-vdW-DF2 test for spin in VASP (72 atoms): 1,270 s on 16 vCPUs (AMD EPYC).", "rev-vdW-DF2 test for spin, force constants of a guest, and single point without it in VASP, 3 runs (73 atoms): 2,064 to 3,313 s each on 16 vCPUs (AMD EPYC).", "rev-vdW-DF2 search for a saddle in VASP, with the learned potential PET-MAD choosing the steps, 4 runs (73 atoms): 1,282 to 1,667 s each on 16 vCPUs (AMD EPYC, Intel Xeon).", "rev-vdW-DF2 relaxations from a saddle's two sides in VASP, with the learned potential PET-MAD choosing the steps, 2 runs (73 atoms): 4,275 to 4,375 s each on 16 vCPUs (AMD EPYC).", "rev-vdW-DF2 band between two minima in VASP, with the learned potential PET-MAD choosing the steps (73 atoms): 19,037 s on 32 vCPUs (AMD EPYC).", "rev-vdW-DF2 relaxation of a molecule, and its single points in four functionals, in VASP, 2 runs (2 atoms): 132 to 182 s each on 16 vCPUs (AMD EPYC)."]}